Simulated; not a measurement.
{"formula": "Pr6Si4S17", "space_group": "P-1", "property": "refractive index and optical absorption", "method": {"name": "r²SCAN by independent particles, moved to HSE06's gap, without excitons, local fields, phonons or spin–orbit coupling", "program": "our DFT code", "known_error": "We have no test with 4f electrons held in the core, and in our tests on 54 other crystals with direct gaps over 1.2 eV, it missed the refractive index measured below the gap by 3% on average."}, "notes": ["The 4f electrons of Pr are held in the core, so every transition from or to them is missing, and the real crystal can absorb light below these onsets.", "The onsets share the error of HSE06's gap. In our tests on six semiconductors with 4f electrons in the core, HSE06's gap was narrower than the measured one, mostly an edge of absorption, by 0.35 eV on average and by up to 0.6.", "Coordinates of k are in the reciprocal axes of the conventional cell.", "The remaining notes are on the crystal's structure and ground state.", "Pr is calculated as trivalent, with its 4f electrons held in the core, so their moment and levels are left out. Its PAW file is pslibrary's, regenerated with an added f projector that was set by agreement with VASP.", "The gap in r²SCAN is usually too narrow, but the 4f levels that are left out, above all Pr's and Tb's, can really lie inside a wide gap, and make the real one narrower still."], "structure": {"cell": {"a": 9.025, "b": 10.056, "c": 14.354, "alpha": 81.99, "beta": 86.97, "gamma": 89.36}, "sites": [["Pr", "2i", 0.0195, 0.2683, 0.4605], ["Pr", "2i", 0.0843, 0.58, 0.1661], ["Pr", "2i", 0.106, 0.8851, 0.8168], ["Pr", "2i", 0.3326, 0.9115, 0.3425], ["Pr", "2i", 0.3696, 0.5655, 0.6753], ["Pr", "2i", 0.4475, 0.2386, 0.0014], ["Si", "2i", 0.2311, 0.9379, 0.0989], ["Si", "2i", 0.2492, 0.9998, 0.584], ["Si", "2i", 0.251, 0.5601, 0.9232], ["Si", "2i", 0.2753, 0.5578, 0.3944], ["S", "2i", 0.0107, 0.8729, 0.1144], ["S", "2i", 0.016, 0.9942, 0.6225], ["S", "2i", 0.0427, 0.6478, 0.9523], ["S", "2i", 0.0679, 0.6439, 0.7215], ["S", "2i", 0.1086, 0.7, 0.3455], ["S", "2i", 0.1852, 0.4808, 0.5315], ["S", "2i", 0.2476, 0.1127, 0.1672], ["S", "2i", 0.257, 0.3862, 0.8521], ["S", "2i", 0.2964, 0.8088, 0.5416], ["S", "2i", 0.3017, 0.4122, 0.3032], ["S", "2i", 0.3075, 0.1328, 0.4621], ["S", "2i", 0.3204, 0.9815, 0.9574], ["S", "2i", 0.3402, 0.5013, 0.0564], ["S", "2i", 0.3543, 0.0301, 0.7061], ["S", "2i", 0.3671, 0.7835, 0.1662], ["S", "2i", 0.3826, 0.7114, 0.8395], ["S", "2i", 0.4816, 0.6529, 0.3977]], "relaxed_in": "r²SCAN", "starting_structure": "a calculated one from the Materials Project"}, "values": {"refractive_index_at_long_wavelengths": 2.38, "electronic_permittivity": 5.68, "refractive_index_at_589_nm": 2.5, "refractive_index_at_589_nm_by_polarisation": {"at 37° from a": 2.46, "at 42° from b": 2.5, "at 28° from c": 2.53}, "birefringence_at_long_wavelengths": 0.053, "birefringence_at_589_nm": 0.062, "abbe_number": 16, "onset_of_direct_absorption_at_1_per_μm_eV": 3.6, "onset_above_band_gap_eV": 0.13, "onset_of_direct_absorption_at_10_per_μm_eV": 4.0, "direct_absorption_at_589_nm_per_μm": 0, "efficiency_of_an_ideal_solar_cell_0.5_μm_thick_by_direct_absorption_percent": 0.9}, "ground_state": {"method": "r²SCAN", "program": "our DFT code", "energy_above_hull_meV_per_atom": 6, "magnetic_order_without_4f_moments": "none"}, "notes_on_the_results": {"notes": ["Every transition is moved up by 0.61 eV, which makes the least direct gap 3.50 eV, as in HSE06. The band gap in HSE06 is 3.47 eV, and without phonons nothing is absorbed between the two.", "The transition across r²SCAN's least direct gap, at a point near k = (0.17, −0.24, 0.02), is weak: its Kane energy 2|p|²/m is 0.02 eV, as a mean over polarisations. The first transition at that point whose mean Kane energy is 1 eV or more lies 1.02 eV higher.", "The polarisations' onsets lie close together: their spread, from where one reaches 1 per μm to where all do, is 0.08 eV.", "Up to 10 eV, the mean ε₂, smoothed by 0.1 eV, has a peak of 8.9 at 6.1 eV."]}, "run_times": {"this_property": ["Our DFT code, HSE06 single point with band energies (54 atoms, 4 k-points, bands at 8 k-points): 19 min on 32 vCPUs (Intel Xeon).", "Our DFT code, r²SCAN single point with independent-particle optics (54 atoms, 18 k-points, 479 bands, k·p interpolation between the k-points): 2.1 min on 16 vCPUs (AMD EPYC).", "Our DFT code, r²SCAN single point with independent-particle optics (54 atoms, 18 k-points, 1 k-point for the optics, 164 empty bands): 56 s on 16 vCPUs (AMD EPYC).", "Together these used 11 vCPU-hours."]}}